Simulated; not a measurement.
{"formula": "Mg2Si", "space_group": "Fm-3m", "property": "band gap's change with temperature", "method": {"name": "the non-adiabatic theory of Allen, Heine and Cardona, with r²SCAN's electrons and harmonic phonons from displaced atoms in a supercell, and a learned potential's thermal expansion", "program": "VASP 6.6.1, with our DFT code for the Born charges, the electronic permittivity and the expansion's effect on the gap; UPET 0.3.1 for the learned potentials; phonopy 4.13.0 to test the phonons; and our own scripts for the force constants, the longest polar waves, Fröhlich's estimate and the expansion", "known_error": "In our tests on tetrahedral group IV, III–V and II–VI semiconductors, 12 slopes near 300 K were typically 12% off measurement, mostly too gentle, and 15 zero-point shifts 40% off (most against the values in Miglio et al., arXiv:2011.12765), mostly too large in size, but other crystals may err far more: in LiH the method missed nearly all of the gap's measured fall from 0 to 300 K."}, "notes": ["Each shift, and each change of the cell, is from the static crystal, whose atoms are at rest. A band edge's shift is positive upward in energy. The edges' wave vectors are the ground state's, and a real or warm crystal may order its valleys otherwise. Excitons, spin–orbit coupling and the phonons' anharmonicity are left out.", "The thermal expansion is by the quasi-harmonic approximation to first order, in the learned potential PET-OMAD, on a structure that the potential relaxed and DFT didn't. Its strains are put on the cell that is given, and DFT gives their effect on the gap.", "Such potentials' expansions are typically 10 to 20% off measurement, and sometimes far more.", "The phonons were calculated in one supercell, of 48 atoms and with one wave vector for its electrons, and interpolated to a mesh of 28×28×28, with a correction for longer polar waves.", "Fröhlich's binding, αħω, is what the field of the polar phonons alone would give a carrier at its band edge, and is only for comparison. Its mass is the square of the mean of √m over directions and over the edge's bands, a polar phonon's energy from the edge.", "The gap at 300 K is the ground state's gap plus the shift, so it has that gap's error."], "caution": "The crystal's structure or ground state is in some doubt; see the notes after the results.", "structure": {"cell": {"a": 6.338}, "sites": [["Mg", "8c", 0.25, 0.25, 0.25], ["Si", "4a", 0, 0, 0]], "relaxed_in": "r²SCAN", "starting_structure": "a measured one from the Crystallography Open Database"}, "values": {"slope_at_300_K_meV_per_K": -0.12, "zero_point_shift_meV": -35, "shift_at_300_K_meV": -56, "change_from_0_to_300_K_meV": -21, "band_gap_at_300_K_in_r²SCAN_eV": 0.39, "by_vibrations_at_a_fixed_lattice": {"slope_at_300_K_meV_per_K": -0.17, "zero_point_shift_meV": -44, "shift_at_300_K_meV": -75}, "by_thermal_expansion": {"slope_at_300_K_meV_per_K": 0.05, "zero_point_shift_meV": 9, "shift_at_300_K_meV": 19}, "valence_edge_at_a_fixed_lattice": {"at": "Γ", "slope_at_300_K_meV_per_K": 0.04, "zero_point_shift_meV": 16, "shift_at_300_K_meV": 23}, "conduction_edge_at_a_fixed_lattice": {"at": "X", "slope_at_300_K_meV_per_K": -0.13, "zero_point_shift_meV": -28, "shift_at_300_K_meV": -52}, "frohlich_coupling": {"hole": 0.35, "electron": 0.25}, "frohlich_binding_meV": {"hole": 15, "electron": 11}, "frohlich_mass_m_e": {"hole": 0.52, "electron": 0.28}, "mean_electronic_permittivity": 12.8, "mean_static_permittivity": 19.7, "mean_polar_phonon_meV": 44, "mean_phonon_meV": 29, "rms_displacement_along_one_axis_pm": {"Mg": {"0 K": 6.0, "300 K": 9.9}, "Si": {"0 K": 5.2, "300 K": 8.3}}, "volume_change_in_a_learned_potential_percent": {"0 K": 0.87, "300 K": 1.76}}, "measured": ["The measured band gap is 0.78 eV, an indirect gap, extrapolated to 0 K, from electrical measurements, taken here to be of the form with space group Fm-3m (quoted by Koenig et al., Journal of Physics and Chemistry of Solids, 1961).", "The measured slope of the gap with temperature is about −0.5 meV/K, from 90 to 370 K, by infrared absorption, on a single crystal (Koenig et al., Journal of Physics and Chemistry of Solids, 1961).", "A measured gap includes the effects of vibrations and of spin–orbit coupling, which usually narrow it, and an optical one is lower again by the exciton's binding. Where the gap is indirect, a value that isn't said to be direct or indirect may be the lowest direct gap.", "Measured: band gap 0.77 eV (antifluorite, 0 K, indirect).", "Measured: band gap 0.77 eV (extrapolated to 0 K).", "Measured: electronic permittivity 13.3 (300 K, quoted from Madelung's handbook).", "Measured: electronic permittivity 13.3.", "Measured: static permittivity 18.8.", "Measured: static permittivity 20 (300 K, quoted from Madelung's handbook)."], "ground_state": {"method": "r²SCAN", "program": "our DFT code", "energy_above_hull_meV_per_atom": 0, "band_gap_eV": 0.44, "magnetic_order": "none"}, "notes_on_the_results": {"notes": ["A second learned potential, PET-MAD, gives its own expansion, likewise of a structure that it relaxed, which moves the gap by +10 meV at 0 K and +19 meV at 300 K, with a slope of +0.049 meV/K.", "Halving that mesh moves the shifts at 0 and 300 K by 4 and 2 meV, and the slope by 0.01 meV/K.", "In VASP's runs for the vibrations, the gap between the wave vectors of the ground state's edges is 0.45 eV before any shift.", "The remaining notes are on the crystal's structure and ground state.", "In r²SCAN, a gap as narrow as this crystal's is often half the real one, or less."]}, "run_times": {"this_property": ["Our DFT code, r²SCAN single point, 8 runs (3 atoms): from 1 s (6×6×6 k-mesh) to 9 s (9×9×9 k-mesh) on 4 vCPUs (Intel Xeon), summing to 39 s.", "Our DFT code, r²SCAN DFPT permittivity and Born charges with their ground state (3 atoms, 6×6×6 k-mesh, 8×8×8 k-mesh for the field's response in a reduced basis): 19 s on 4 vCPUs (Intel Xeon).", "The learned potential PET-OMAD, relaxation, and quasi-harmonic phonons in supercells (3-atom unit cell): 34 s on 4 vCPUs (AMD EPYC).", "Our DFT code, r²SCAN single point with band energies, 7 runs (3 atoms, 7×7×7 k-mesh, bands at 33 k-points): 1 to 10 s each on 4 vCPUs (Intel Xeon), summing to 40 s.", "The learned potential PET-MAD, relaxation, and quasi-harmonic phonons in supercells (3-atom unit cell): 36 s on 4 vCPUs (AMD EPYC)."]}}